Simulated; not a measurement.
{"formula": "Zr3Mn2Au", "space_group": "P4/mmm", "property": "optical response and colour of a metal", "method": {"name": "r²SCAN", "program": "dft", "known_error": "In our tests on 21 metals, its reflectance near 633 nm missed the measured one by 4 percentage points in the median, but by 19 to 28 in copper, TiN and AuAl₂, and in an earlier test by 38 in VN."}, "notes": ["The spectrum is that of independent particles, without local fields or spin–orbit coupling. The free electrons' damping isn't calculated, but taken as 0.1 eV. The transitions between bands are smeared by 0.1 eV, and their lifetimes, which would smooth peaks and dips, are left out.", "A reflectance is a flat surface's at normal incidence, and the colour is that of its mirror reflection in daylight. They and ε are means over polarisations. The film is free-standing and has that mean ε, and the sunlight is AM1.5G. The sphere is far smaller than the wavelength, and a value for a range is a mean over photon energy.", "These are the figures of the magnetic order that is given, and can change much with that order. The plasma energy and colour can be far off if the moments are false.", "The lowest plasmon is taken as the first energy at which ε₁ rises through zero with an ε₂ under 2, or under 5 if that zero is sharp. The strongest peak of energy loss can lie far higher. Over 8 eV ε₁ often grazes zero, so the plasmon can be many eV wide, and another zero could have counted. Its energy hasn't been tested against measurement.", "The remaining notes are on the crystal's structure and ground state.", "r²SCAN can give a metal moments that are too large, or that the real one lacks, and can choose the wrong order.", "r²SCAN's large moments on Mn made several metals' volumes over 5% too large in our tests."], "caution": "The crystal's structure or ground state is in some doubt; see the notes after the results.", "structure": {"cell": {"a": 3.145, "c": 11.689}, "sites": [["Zr", "1a", 0, 0, 0], ["Zr", "2g", 0, 0, 0.328], ["Mn", "2h", 0.5, 0.5, 0.1654], ["Au", "1d", 0.5, 0.5, 0.5]], "relaxed_in": "r²SCAN", "starting_structure": "a guess, made by putting other elements into a known structure and scaling its cell"}, "values": {"unscreened_plasma_energy_of_free_electrons_eV": 4.85, "least_unscreened_plasma_energy_over_polarisations_eV": 4.58, "polarisation_of_plasmon_and_onset": "none, as they are those of the mean ε", "lowest_plasmon_eV": 14.25, "interband_onset_eV": null, "reflectance_percent": {"450 nm": 45, "550 nm": 54, "633 nm": 58, "650 nm": 58}, "permittivity_at_633_nm": {"ε1": -4.7, "ε2": 18}, "interband_ε2": {"0.5 eV": 51, "0.75 eV": 36, "1 eV": 32, "1.25 eV": 25, "1.5 eV": 22, "2 eV": 18, "3 eV": 11, "5 eV": 7.8}, "plasmonic_quality_−ε1/ε2_at_633_nm": 0.25, "colour_CIELAB": {"L*": 79, "a*": 1, "b*": 9, "C*": 9}, "sunlight_absorbed_by_an_opaque_piece_percent": 41, "daylight_through_a_10_nm_film_percent": 29, "width_of_hyperbolic_range_eV": 0.0, "absorption_of_a_small_sphere_in_water_um2_per_um3": {"400 to 700 nm": 19, "700 to 1350 nm": 5.6}, "mean_interband_ε2_from_800_to_2500_nm": 31}, "ground_state": {"method": "r²SCAN", "program": "dft", "energy_above_hull_meV_per_atom": 96, "magnetic_order": "ferrimagnetic"}, "notes_on_the_results": {"notes": ["The free electrons' plasma energy is 4.85 eV (5.0 across c and 4.6 along c). The mean ε₁ first rises through zero at 2.97 eV, but with an ε₂ of 11 that is too damped to count as a plasmon. The lowest zero that is sharp, or has little loss, is the plasmon at 14.25 eV.", "The mean ε₂ of the transitions between bands is already over 1 at 0.3 eV, the lowest energy that is looked at, so no onset is given. A clear window, in which it stays under 1 just above the plasmon, is looked for only where the plasmon lies under 5 eV.", "At 633 nm, depending on the polarisation, it reflects 59% across c and 56% along c, a contrast of 3 points.", "The absorption of a small sphere of it in water has no strong, clear peak between 0.5 and 5 eV, but rises to 64 μm² per μm³ by 5 eV. The sphere's plasmon needs ε₁ near −3.5 and a small ε₂.", "From 3.75 eV to 4.25 eV, ε₁ is negative for one polarisation and positive for another, and that is the widest of several such stretches. But to count as hyperbolic it has to be larger in size than ε₂ in both, and no such range is 0.05 eV wide. Within that stretch it comes nearest at 4.00 eV, where ε is −1.1 + 12i across c and 0.79 + 9.7i along c.", "The remaining notes are on the crystal's structure and ground state.", "The crystal's relaxation moved far from the starting structure."]}, "run_times": {"this_property": ["r²SCAN single point with independent-particle optics (6 atoms, 968 k-points, 484-point k-mesh for the optics, 106 bands, k·p interpolation between the k-points, spin-polarised): 2.1 min on 4 vCPUs (AMD EPYC)."]}}